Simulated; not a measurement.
{"film": "amorphous InGaZnO₄", "defect": "one added H", "series": "Added H atoms in amorphous InGaZnO₄, from site to site", "method": "Plane-wave PAW DFT in our DFT code, at the one k-point (¼, ¼, ¼) and at the film's own fixed lattice. r²SCAN found the structures, with the middle of a smooth cutoff at 330 eV in the searches and then at 540 eV. HSE06, DD-PBE0 and HISS are single points at those structures, at 510 eV. DD-PBE0 has 1/ε∞ = 0.276 of exact exchange, by the film's calculated ε∞, and HISS is a double range-separated hybrid. An even number of electrons was relaxed without spin, and then tested for a lower magnetic state in r²SCAN, but in the hybrids only at saddles with a narrow gap. \"HSE06, relaxed\" is no single point, but has each structure converged again in HSE06. At each charge DFT relaxed starting structures about the site, and for a full shell that stayed there a learned potential proposed more. The lowest form at the site was taken, which needn't be the lowest in the cell. Where hops were searched, it then settled, step by step, into any lower minimum that it reaches with its electrons kept, either over less than 0.2 eV or, if that minimum is no hop away, by a way no higher than its lowest hop. Values are for the settled form unless they say otherwise. H was searched throughout one sphere, of radius 3.5 Å about an O, so its forms lie at different places. At +1 it's a hydroxyl. At −1 it was searched as H⁻ on metal, and separately as a hydroxyl beside two electrons that metals trap within 4.2 Å of the H, and a level takes the lower of those in each method unless it says otherwise. That second search mostly began by drawing two metals together as the O between them made way. It had no learned potential, hops or settling, so how fast its form arises is unknown, and charge 0 wasn't started from it. A formation energy has the Fermi level at the conduction edge, counts O from ½O₂ and H from ½H₂ at rest, and has Kumagai and Oba's correction for a charge's images. A level (q/q′) is the Fermi level at which those charges tie. Levels are counted from the same method's conduction edge in the perfect cell, with its atoms at rest, so a negative one is in the gap and a positive one in the band. That edge is at Γ, from a 2×2×2 mesh. Electrons that spread over more than a quarter of the atoms are the band's, and give no value. Atoms' shares and charges, lengths and harmonic wavenumbers are r²SCAN's. A free energy adds the ideal gas and three modes for each atom that comes or goes, and no other change in the film's vibrations or edges. To see whether the glass itself had relaxed, each full shell's form was undone, with any missing O put back in the best of up to 25 holes. A form one hop away wasn't, and may include such a gain. It's the end of one of the lowest few hops, and others may end lower. In, Ga and Zn count as bonded to O within 2.65, 2.35 and 2.5 Å, and to H within 2.45, 2.2 and 2.25. A bond to O is broken or made if it passes that by 0.15 Å on both sides. Coordinates are in Å from the O, the vacant site, the H or the middle of two H.", "film's_making": "The film is modelled by 8 cubic, periodic and stoichiometric cells of 168 atoms, with no surface and no hydrogen of their own. A learned potential cooled each from a melt, at 10 K/ps from 1,900 to 700 K, at no pressure. r²SCAN relaxed the cells to zero pressure, though a cube keeps a shear stress of about 1 GPa, and aged them: it put a vacancy (neutral, and +2) or a proton at each O, or a hydride beside each metal atom, relaxed, undid that and relaxed again, and kept any form that was over 0.04 eV lower with no O–O or metal–metal bond. A wider search can still find lower ones. A sputtered or ALD film isn't made so, and its structure may differ.", "known_errors": "At 34 sites r²SCAN's search was repeated with twice the effort and another seed. Of their 60 forms, 49 kept their energy within 0.05 eV. Seven came out lower, by up to 0.4 eV (about 30% of r²SCAN's gap), and four higher, by up to 0.75. Forms in five compositions were relaxed again in cells eight times as large, in r²SCAN at the lower cutoff and with no new search. Some bare vacancies then gave their electrons to the band, and fell by 0.4 to 1.5 eV (30% of r²SCAN's gap or more), so the small cell can hold forms that a film wouldn't. They were all three neutral ones whose filled level lay within 0.3 eV of the conduction edge, three of 13 from there to 0.7, and seven of nine at +1 within 0.6, but none of 13 deeper forms. With electrons kept at the defect, 39 levels moved by 0.05 eV (root mean square; 4% of that gap), and 81 formation energies by 0.06, but 20 others, in which more than five atoms move over 0.5 Å, by 0.18 (15%). At the same structures, 16 r²SCAN levels differed in VASP by 0.04 eV, and 40 formation energies by 0.07 (root mean squares; 3 and 5% of the gap). From each method's conduction edge, 29 levels lay on average 0.57 eV higher in r²SCAN than in the RPA with G₀W₀'s edge, and 0.40 higher in HSE06 (19 and 14% of G₀W₀'s gap). DD-PBE0's and HISS's differed from the RPA's by 2 and 5% of it (root mean squares), though their gaps are 17% wider. Those tests were made before the hydroxyl was searched at −1. With about twice the starts its energy stayed within 0.05 eV at 17 of 24 sites, fell at six, by up to 0.3 eV (about 25% of r²SCAN's gap), and rose at one, by 0.4. A site then also starts from the whole cell's other minima, which lowered about one in eight, by a median of 0.3 eV and up to 1.2. Others may be missed by as much. In cells eight times as large, 20 forms with two electrons trapped beside one H were relaxed again too. Five of the nine whose filled level lay over r²SCAN's conduction edge or within 0.3 eV of it gave them to the band, but none of 11 deeper ones. With their electrons kept, their levels moved by 0.05 eV (root mean square; 3% of r²SCAN's gap). With the hydroxyl, 13 r²SCAN levels differed in VASP by 0.02 eV (2% of the gap), and 11 lay on average 0.57 eV over the RPA's, HSE06's 0.36 over, DD-PBE0's 0.04 under and HISS's 0.06 over (19, 12, 1 and 2% of G₀W₀'s gap). The correction for images puts its whole charge at the H, which by a model of two point charges lowers its level by about 0.02 eV.", "lab_check": "We found no measured thermodynamic level or formation energy of this defect in an amorphous film, so those and their trends with composition are unchecked. r²SCAN and HSE06 make H a shallow donor in crystalline ZnO, In₂O₃ and β-Ga₂O₃, as H or muonium is observed to be, while DD-PBE0 and HISS put its (+1/−1) level 0.3 eV under β-Ga₂O₃'s conduction edge. In dense amorphous InGaZnO₄ each method makes the lowest H⁺ stabler than the lowest H⁻ up to the conduction edge, in all eight cells, and in HSE06 no neutral atom was stable at any of 58 sites, as measured carriers and muons imply. A hydroxyl beside two trapped electrons, which was searched after that check, is stabler than the cell's lowest H⁺ at the edge in one of them in DD-PBE0 and HISS, and in none in r²SCAN or HSE06. With no bar set, H⁻'s filled level there (at the 50 or so sites where it stood out from the valence band) was on average 27% shallower in HSE06 than a measured state that grows with H but may be OH's, and 3 to 6% deeper in HISS and DD-PBE0. Five of hydrogen's harmonic wavenumbers in crystalline ZnO and In₂O₃ were 5.3% from measured ones in r²SCAN (root mean square, with the stretches' anharmonicity taken out), which just misses our bar of 5%. HSE06's gap of amorphous InGaZnO₄ is 21% under measured ones, and DD-PBE0's and HISS's are 8 to 9% over.", "cell": {"atoms": "In24 Ga24 Zn24 O96", "side_Å": 12.93, "film's_density_g/cm³": 5.84}, "site": "cell 2, site 83, an O that was chosen at random, apart from its cell's others", "cell's_gap_eV": {"r²SCAN": 1.43, "HSE06": 2.58, "DD-PBE0": 3.53, "HISS": 3.49, "HSE06, relaxed": 2.64}, "calculated_static_permittivity_in_the_correction": 13.1, "charges": [{"charge": "+1", "starting_structures": "58, of which 18 went to another place or bonding", "hydrogen_is": "a hydroxyl", "hydrogen": [{"nearest_O_Å": 0.986, "next_O_Å": 1.8, "between_those_O_Å": 2.75, "nearest_O's_metals": "Zn at 1.93 Å (4 O), In at 2.08 Å (6 O)", "Bader_charge_e": 0.63}], "from_the_chosen_site_Å": 2.42, "film's_change": {"furthest_move": "Zn by 2.13 Å", "move_over_0.5_Å": "1 Zn, 1 In and 2 O", "bonds_broken": "1 In–O and 4 Zn–O", "bonds_made": "1 In–O and 2 Zn–O"}, "atoms_within_3.5_Å_xyz": "H 0.00 0.00 0.00; O -0.12 0.98 -0.02; O 0.56 -1.64 0.51; Zn -0.85 1.71 -1.65; In 0.65 1.74 1.76; O 0.17 -1.63 -2.14; O -2.39 -0.56 1.17; Ga 1.84 -1.44 1.82; In -1.21 -2.32 1.42; O 2.13 0.32 2.20; In 1.89 -2.29 -1.21; O -2.58 0.94 -2.00; O -0.76 0.86 3.28", "H's_wavenumbers_cm⁻¹": [3322, 1112, 752], "formation_energy_eV": {"r²SCAN": -0.99, "HSE06": -0.82, "DD-PBE0": -0.44, "HISS": -0.61, "HSE06, relaxed": -0.77}, "of_which_the_images'_correction_in_r²SCAN_eV": 0.1, "to_add_for_a_free_energy_eV": {"for its H, against 0.05 bar of H₂": {"100 °C": 0.44}}}, {"charge": "0", "searched_without": "any start from the hydroxyl beside trapped electrons, which with one electron may be a form too, and the lowest", "starting_structures": "2, of which 1 gave electrons to the conduction band", "hydrogen_is": "H on metal", "hydrogen": [{"nearest_O_Å": 2.366, "its_metals": "Zn at 1.98 Å (4 O)", "Bader_charge_e": -0.1}], "from_the_chosen_site_Å": 3.04, "film's_change": {"furthest_move": "Zn by 0.57 Å", "move_over_0.5_Å": "1 Zn", "bonds_made": "1 Zn–O"}, "formation_energy_eV": {"r²SCAN": 2.14, "HSE06": 2.41, "DD-PBE0": 2.43, "HISS": 2.53}}, {"charge": "−1", "searched_as": "H⁻ on metal", "starting_structures": "45, of which 5 went to another place or bonding and 10 gave electrons to the conduction band", "hydrogen_is": "H on metal", "hydrogen": [{"nearest_O_Å": 2.473, "its_metals": "Zn at 1.67 Å (3 O), Zn at 1.73 Å (3 O)", "Bader_charge_e": -0.43}], "from_the_chosen_site_Å": 4.52, "film's_change": {"furthest_move": "Zn by 1.18 Å", "move_over_0.5_Å": "1 Zn and 1 O", "bonds_broken": "3 Zn–O", "bonds_made": "1 Zn–O"}, "atoms_within_3.5_Å_xyz": "H 0.00 0.00 0.00; Zn 1.49 -0.51 -0.56; Zn -1.09 -0.33 1.30; O 0.39 2.40 0.44; O -1.32 -2.12 0.51; Zn 1.38 1.37 1.75; O 0.21 0.18 2.81; Zn 0.58 2.36 -1.47; O 1.24 -2.24 -1.34; O 2.12 1.05 -1.67; O 2.78 0.28 0.79; O -3.03 0.07 -1.00; O -2.68 0.67 1.80; Zn -2.61 -1.84 -0.89; O -0.68 1.81 -2.90", "H's_wavenumbers_cm⁻¹": [1569, 843, 624], "highest_filled_Kohn–Sham_level_with_over_8%_on_H,_where_near_or_over_the_valence_edge_eV": {"r²SCAN": -0.91, "HSE06": -1.89, "DD-PBE0": -2.82, "HISS": -2.69, "HSE06, relaxed": -1.95}, "formation_energy_eV": {"r²SCAN": 1.48, "HSE06": 1.34, "DD-PBE0": 0.92, "HISS": 0.91, "HSE06, relaxed": 1.31}, "of_which_the_images'_correction_in_r²SCAN_eV": 0.09, "a_lower_form_one_hop_away": {"hop": "H moves among the metals", "barrier_in_r²SCAN_eV": 0.31, "formation_energy_eV": {"r²SCAN": 1.42, "HSE06": 1.39, "DD-PBE0": 0.98, "HISS": 1.07, "HSE06, relaxed": 1.36}}, "to_add_for_a_free_energy_eV": {"for its H, against 0.05 bar of H₂": {"100 °C": 0.3}}}, {"charge": "−1", "searched_as": "a hydroxyl beside two trapped electrons", "starting_structures": "96, of which 51 gave electrons to the conduction band, 15 went to another place or bonding and 6 trapped their charge elsewhere in the film", "hydrogen_is": "a hydroxyl", "hydrogen": [{"nearest_O_Å": 0.977, "next_O_Å": 1.86, "between_those_O_Å": 2.56, "nearest_O's_metals": "Zn at 2.04 Å (3 O), Ga at 2.06 Å (5 O), Ga at 2.20 Å (5 O)", "Bader_charge_e": 0.6}], "trapped_electrons": {"of_the_highest_filled_level": "In with 3 O has 24% (and gains 0.77 e), Zn with 3 O has 16% (and gains 0.32 e)", "closest_of_those_metals": "In–Zn at 2.63 Å, against 3.29 in the perfect film"}, "from_the_chosen_site_Å": 1.83, "film's_change": {"furthest_move": "O by 2.09 Å", "move_over_0.5_Å": "2 O and 2 Zn", "bonds_broken": "3 In–O and 3 Zn–O", "bonds_made": "1 In–O, 1 Ga–O and 1 Zn–O"}, "atoms_within_3.5_Å_xyz": "H 0.00 0.00 0.00; O -0.61 0.63 0.43; O 1.81 0.30 -0.31; O -1.04 -1.89 -0.23; Ga 1.31 1.39 1.17; Zn -0.58 2.11 -0.97; Ga -2.28 -0.58 0.56; O 1.22 -1.71 1.71; In -0.30 -1.95 -2.18; Ga -0.19 -2.79 1.19; O 0.64 3.01 0.46; O 0.54 1.27 2.89; In 2.86 -1.44 0.26; O -2.18 -0.56 2.41; O -3.29 0.94 0.15; Zn -1.40 1.09 2.95", "H's_wavenumbers_cm⁻¹": [3501, 950, 835], "trapped_electrons'_Kohn–Sham_level_eV": {"r²SCAN": -0.39, "HSE06": -1.01, "DD-PBE0": -1.85, "HISS": -1.51, "HSE06, relaxed": -1.08}, "formation_energy_eV": {"r²SCAN": 0.98, "HSE06": 0.84, "DD-PBE0": 0.46, "HISS": 0.66, "HSE06, relaxed": 0.82}, "of_which_the_images'_correction_in_r²SCAN_eV": 0.08, "to_add_for_a_free_energy_eV": {"for its H, against 0.05 bar of H₂": {"100 °C": 0.44}}, "relaxed_at_+1,_in_r²SCAN_at_the_lower_cutoff": {"over_the_form_given_at_+1_eV": 0.57, "film's_furthest_atom_from_its_first_place_Å": 1.5}}], "level_(+1/−1)_from_the_conduction_edge_eV": {"r²SCAN": 0.99, "HSE06": 0.83, "DD-PBE0": 0.45, "HISS": 0.64, "HSE06, relaxed": 0.79}, "that_level_with_each_form_at_−1_eV": {"searched as H⁻ on metal": {"r²SCAN": 1.24, "HSE06": 1.08, "DD-PBE0": 0.68, "HISS": 0.76, "HSE06, relaxed": 1.04}, "searched as a hydroxyl beside two trapped electrons": {"r²SCAN": 0.99, "HSE06": 0.83, "DD-PBE0": 0.45, "HISS": 0.64, "HSE06, relaxed": 0.79}}, "that_level_with_the_lower_forms_one_hop_away_eV": {"r²SCAN": 0.99, "HSE06": 0.83, "DD-PBE0": 0.45, "HISS": 0.64, "HSE06, relaxed": 0.79}, "stable_charge_at_the_conduction_edge,_before_any_hop": {"r²SCAN": "+1", "HSE06": "+1", "DD-PBE0": "+1", "HISS": "+1", "HSE06, relaxed": "+1"}, "those_methods_agree_on_it": true, "notes": ["At charge +1, the film doesn't go back once the defect is undone, but in r²SCAN stays 0.36 eV over where it began.", "At charge 0, in relaxed HSE06, the electrons lie in the conduction band, so there is no value.", "At charge 0, the program warns of gap_may_close in relaxed HSE06.", "At charge 0, relaxing in HSE06 led to another structure, with a move of 2.0 Å, so that has no value.", "In the first form at −1, it settled outside the places or the bonding that were searched, and the values are for where it went.", "In the first form at −1, the film doesn't go back once the defect is undone, but in r²SCAN stays 0.10 eV over where it began.", "In the second form at −1, the film doesn't go back once the defect is undone, but in r²SCAN stays 2.23 eV over where it began."], "note_on_the_runs": "A run of rough relaxations has up to four, with the time of all and the steps of the longest.", "run_times": ["rough r²SCAN relaxations of a search, in our DFT code, 46 runs (168 to 169 atoms): 65 to 1,866 s each on 4 vCPUs (AMD EPYC, Intel Xeon).", "relaxations with a learned potential, and not DFT, 2 runs (169 atoms): 7 to 9 s each on one shared H100.", "rough r²SCAN relaxations of a search, in our DFT code, 14 runs (168 to 169 atoms): 44 to 272 s each on 8 vCPUs (AMD EPYC, Intel Xeon).", "r²SCAN relaxation and single point, in our DFT code, 8 runs (168 to 169 atoms): 148 to 564 s each on 8 vCPUs (AMD EPYC, Intel Xeon).", "single points in HSE06, DD-PBE0, HISS, with the search for lower states, in our DFT code, 3 runs (169 atoms): 37 to 71 s each on one H200.", "HSE06 relaxation and single point, in our DFT code, 4 runs (168 to 169 atoms): 22 to 172 s each on one H200.", "r²SCAN force constants by finite differences, in our DFT code, 3 runs (169 atoms): 244 to 770 s each on 8 vCPUs (AMD EPYC, Intel Xeon).", "the molecule H₂ in each method, in our DFT code (2 atoms): 114 s on 8 vCPUs (AMD EPYC).", "single points in HSE06, DD-PBE0, HISS, with the search for lower states, in our DFT code, 2 runs (168 to 169 atoms): 45 to 51 s each on one H100.", "HSE06 relaxation and single point, in our DFT code (169 atoms): 30 s on one H100.", "single points in r²SCAN, HSE06, DD-PBE0, HISS, with the search for lower states, in our DFT code (168 atoms): 114 s on one H200.", "single points in HSE06, with the search for lower states, in our DFT code (168 atoms): 34 s on one H200."]}